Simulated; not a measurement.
{"formula": "CePaO4", "space_group": "R-3m", "property": "orbital make-up of the electronic states", "method": {"name": "r²SCAN, with Löwdin's projections of the states", "program": "our DFT code", "known_error": "In our tests on 61 crystals, our DFT code and VASP agreed within 0.05 eV on a centre and 1 point on a share nine times in ten, but another choice of orbitals often changes a share by 10 to 60% of itself, and typically moves a centre by 0.1 eV, or by 0.3 for an early metal's d and 0.7 for a metal's p."}, "notes": ["Our DFT code projects the states on free atoms' orbitals, made orthogonal by Löwdin's method, and our own script averages over energy, so counts and shares are approximate.", "A shell's centre is the mean energy of the middle 80% of its filled states, over all its element's atoms, and its marks are the means around their 10% and 90% points. Its count includes its share of the bonds, so a formally empty shell has one too.", "What a shell has below the lowest energy that is counted, as in the 2s bands of N, O and F, is left out, so its count can be short.", "Energies are from the valence-band top, and states are counted down to −12 eV. A shell may have gaps between its marks, so its centre is a mean and needn't be a level. Weight in a distant band can pull a mark far out, and the centre too.", "In reality the 5f states of Pa are much changed by spin–orbit coupling and by correlation, which are left out, so their figures are only a rough guide.", "The shares of the highest filled and the lowest empty state are means over any states that are degenerate with them. Those within 0.3 eV can differ, since a flatter band nearby can outweigh that state.", "The rest of the states lies in shells that aren't named, such as most elements' outer s, or in no orbital, as between the atoms. Most metals' empty p shells aren't projected on, so their neighbours' counts and shares take in part of that weight.", "The d shells of Ce and Pa are wide enough to take in part of the neighbours' states, so their weight in the filled states can be too high.", "These states are calculated without spin–orbit coupling, which would split Ce 4f, and could mix or swap the make-up of the band edges.", "The remaining notes are on the crystal's structure and ground state.", "Few compounds of Pa have been made, so a missing competing phase is likelier than usual.", "r²SCAN leaves the 4f electron of trivalent Ce at the Fermi level, which can make an insulator a metal. A partly filled 4f shell has several states in r²SCAN, and a calculation can end in one that is up to 0.1 eV per atom above the lowest.", "The ground state's two gaps alone don't show whether spin–orbit coupling has inverted the bands.", "Beside the open 4f shell of trivalent Ce, Eu or Yb, the gap in r²SCAN usually opens at the 4f levels, and was 4 to 8 times too narrow in our tests on five oxides.", "r²SCAN can choose the wrong magnetic order, or give one to a crystal that really has none."], "caution": "The crystal's structure or ground state is in some doubt; see the notes after the results.", "structure": {"cell": {"a": 3.902, "c": 18.916}, "sites": [["Ce", "3a", 0, 0, 0], ["Pa", "3b", 0, 0, 0.5], ["O", "6c", 0, 0, 0.1329], ["O", "6c", 0, 0, 0.3842]], "relaxed_in": "r²SCAN", "starting_structure": "a calculated one from the Alexandria database"}, "values": {"filled_shells": {"Ce 5d": {"electrons_per_atom": 1.1, "centre_eV": -5.74, "lower_mark_eV": -6.9, "upper_mark_eV": -4.4}, "Ce 4f": {"electrons_per_atom": 1.2, "centre_eV": -0.76, "lower_mark_eV": -4.7, "upper_mark_eV": 0.0}, "Pa 6d": {"electrons_per_atom": 1.5, "centre_eV": -6.43, "lower_mark_eV": -7.4, "upper_mark_eV": -4.8}, "Pa 5f": {"electrons_per_atom": 1.5, "centre_eV": -4.81, "lower_mark_eV": -6.2, "upper_mark_eV": -3.4}, "O 2p": {"electrons_per_atom": 4.6, "centre_eV": -5.17, "lower_mark_eV": -6.8, "upper_mark_eV": -3.9}}, "shares_within_0.3_eV_of_the_valence_band_top_percent": {"Ce 4f": 91, "Pa 5f": 6, "O 2p": 1, "Ce 5d": 1, "Pa 6d": 1}, "shares_within_0.3_eV_of_the_conduction_band_bottom_percent": {"Pa 5f": 90, "Ce 4f": 4, "O 2p": 3, "Ce 5d": 2, "Pa 6d": 1, "the rest": 1}, "shares_of_the_highest_filled_state_percent": {"Ce 4f": 92, "Pa 5f": 6, "Pa 6d": 1}, "shares_of_the_lowest_empty_state_percent": {"Pa 5f": 88, "Ce 5d": 6, "O 2p": 5, "the rest": 1}}, "ground_state": {"method": "r²SCAN", "program": "our DFT code", "energy_above_hull_meV_per_atom": 0, "magnetic_order": "antiferromagnetic", "kind_of_order_is_decided_in_this_method": false}, "notes_on_the_results": {"notes": ["The remaining notes are on the crystal's structure and ground state.", "The magnetic order is undecided, since the lowest states are too close to rank with confidence."]}, "run_times": {"this_property": ["Our DFT code, r²SCAN single point with density of states (12 atoms, 9×9×9 k-mesh, 17×17×17 k-mesh for the density of states, spin-polarised): 50 s on 16 vCPUs (AMD EPYC)."]}}